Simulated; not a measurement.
{"formula": "AlZr4N2S", "space_group": "P-6m2", "property": "electric field gradients and quadrupole couplings", "method": {"name": "r²SCAN", "program": "dft", "known_error": "In our tests on 74 crystals, 83 quadrupole couplings of various elements lay typically 10% from the measured ones, and within 25% four times in five, though small ones can be far off."}, "notes": ["The gradients are for atoms at rest. Vzz is the tensor's principal value of largest size. A coupling is the size of eQVzz/h, for the isotope's tabulated quadrupole moment Q (Stone, IAEA, INDC(NDS)-0833, 2021). A site's number counts its element's sites in the structure's order.", "At Zr1, Zr2, N and S, a coarser mesh of k-points may change the gradient by up to a quarter, or by 0.04 × 10²¹ V/m² where it is small."], "caution": "Some of these results are doubtful; see the notes after them.", "structure": {"cell": {"a": 3.313, "c": 13.204}, "sites": [["Al", "1a", 0, 0, 0], ["Zr", "2g", 0, 0, 0.3615], ["Zr", "2h", "1/3", "2/3", 0.1741], ["N", "2i", "2/3", "1/3", 0.266], ["S", "1d", "1/3", "2/3", 0.5]], "relaxed_in": "r²SCAN", "starting_structure": "a calculated one from the Open Quantum Materials Database"}, "values": {"sites": {"Al": {"Vzz_1e21_V_per_m2": -5.03, "asymmetry": 0.0, "Vzz_axis": "along c", "isotope": "27Al", "quadrupole_coupling_size_MHz": 17.8, "highest_NQR_line_MHz": 5.35}, "Zr1": {"Vzz_1e21_V_per_m2": -0.03}, "Zr2": {"Vzz_1e21_V_per_m2": 2.96, "asymmetry": 0.0, "isotope": "91Zr", "quadrupole_coupling_size_MHz": 12.6, "highest_NQR_line_MHz": 3.78}, "N": {"Vzz_1e21_V_per_m2": 0.08, "asymmetry": 0.0, "isotope": "14N", "quadrupole_coupling_size_MHz": 0.039, "highest_NQR_line_MHz": 0.029}, "S": {"Vzz_1e21_V_per_m2": 4.22, "asymmetry": 0.0, "isotope": "33S", "quadrupole_coupling_size_MHz": 7.09, "highest_NQR_line_MHz": 3.54}}}, "ground_state": {"method": "r²SCAN", "program": "dft", "energy_above_hull_meV_per_atom": 81, "magnetic_order": "none"}, "notes_on_the_results": {"notes": ["By Löwdin's projections, Al's p orbital along the axis of Vzz holds 1.04 electrons, and the two across it 0.66 each on average. These counts move charge from anions to cations, so they compare only between sites with like neighbours, and to about 0.03 electron. In our tests such counts followed large changes of a gradient, but not always those of about 10%.", "At Zr1 the asymmetry comes out as 0.00, and 91Zr's coupling and highest NQR line as 0.128 and 0.039 MHz. Only Vzz is given as a value, and it shows only that the gradient is near zero, since in a metal so small a one may be mostly the k-mesh's noise."]}, "run_times": {"this_property": ["r²SCAN single point with electric field gradients (8 atoms, 4,375 k-points): 10 s on 16 vCPUs (AMD EPYC).", "r²SCAN single point with electric field gradients (8 atoms, 1,805 k-points): 17 s on 4 vCPUs (AMD EPYC).", "r²SCAN single point (8 atoms, 900 k-points): 20 s on 4 vCPUs (AMD EPYC).", "Together these used 5.1 vCPU-minutes."]}}